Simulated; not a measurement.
{"formula": "Cu10Co4MnSn5S20", "space_group": "I-4", "property": "band gap", "method": {"name": "HSE06, without phonons or spin–orbit coupling, but for the values that name the coupling", "program": "dft", "known_error": "In our tests on 44 magnetic insulators of 3d metals, HSE06 missed the measured gap, mostly an edge of absorption, by 0.7 eV on average, and was usually too wide."}, "notes": ["HSE06 can open a false gap in a magnetic chalcogenide, pnictide or intermetallic compound of V, Cr, Fe, Co or Ni that is really a metal, or make a real gap far too wide: in one of our tests three times the measured one.", "That is with the moments along c, and is only an estimate, since a magnet's band edges may be other states in the two methods.", "The remaining notes are on the crystal's structure and ground state.", "r²SCAN can choose the wrong magnetic order, or give one to a crystal that really has none."], "values": {"band_gap_eV": 1.64, "gap_type": null, "least_direct_gap_eV": null, "band_gap_with_spin_orbit_eV": 1.64}, "structure": {"cell": {"a": 5.385, "c": 54.029}, "sites": [["Cu", "2a", 0, 0, 0], ["Cu", "2c", 0, 0.5, 0.25], ["Cu", "4e", 0, 0, 0.2003], ["Cu", "4e", 0, 0, 0.3987], ["Cu", "4f", 0, 0.5, 0.0515], ["Cu", "4f", 0, 0.5, 0.6507], ["Co", "4e", 0, 0, 0.101], ["Co", "4e", 0, 0, 0.2996], ["Mn", "2b", 0, 0, 0.5], ["Sn", "2d", 0, 0.5, 0.75], ["Sn", "4f", 0, 0.5, 0.1507], ["Sn", "4f", 0, 0.5, 0.5514], ["S", "8g", 0.2309, 0.2535, 0.0254], ["S", "8g", 0.2371, 0.7391, 0.2761], ["S", "8g", 0.2369, 0.7392, 0.6768], ["S", "8g", 0.2367, 0.7397, 0.8754], ["S", "8g", 0.2384, 0.7383, 0.0776]], "relaxed_in": "r²SCAN", "starting_structure": "a calculated one from the Materials Project"}, "ground_state": {"method": "r²SCAN", "program": "dft", "energy_above_hull_meV_per_atom": 0, "band_gap_eV": 0.8, "band_gap_with_spin_orbit_eV": 0.8, "magnetic_order": "antiferromagnetic"}, "notes_on_the_results": {"notes": ["Whether the gap is direct is left open, since the calculated cell, of 80 atoms, is nearly 10 copies of a smaller one, whose bands it folds together.", "Spin–orbit coupling doesn't change the gap in r²SCAN on this structure, and so is taken not to change HSE06's."]}, "run_times": {"this_property": ["HSE06 single point with band energies (80 atoms, 9 k-points, bands at 3 k-points, spin-polarised): 8.1 min on 32 vCPUs (Intel Xeon)."]}}